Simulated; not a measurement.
{"formula": "NaNi2CoO6", "space_group": "C2/m", "property": "Bader charges", "method": {"name": "r²SCAN+U (U = 2.4 eV on Ni and 2.3 eV on Co), with Bader's analysis of the density", "program": "our DFT code", "known_error": "In our tests on over 100 crystals, our DFT code's and VASP's mean charges of an element differed by 0.01 e in the median, and by about 0.3 e at most, in perchlorates, where our DFT code's match a calculation with all the electrons."}, "notes": ["A Bader charge is not an oxidation state: in a salt it's usually smaller, and in an alloy it also counts how the atoms share the space.", "Our own script averages the atoms' charges, and gives any maximum of the density on a bond between two like atoms of a non-metal or metalloid to those atoms.", "The remaining notes are on the crystal's structure and ground state.", "In a compound of low-spin Fe, Co or Ni without moments, the gap in r²SCAN+U can be too wide as well as too narrow."], "values": {"mean_charges_e": {"Na": 0.91, "Ni": 1.53, "Co": 1.51, "O": -0.91}, "mean_basin_volumes_Å3": {"Na": 9.3, "Ni": 6.6, "Co": 7.2, "O": 13.3}}, "structure": {"cell": {"a": 4.811, "b": 8.325, "c": 5.833, "beta": 106.15}, "sites": [["Na", "2a", 0, 0, 0], ["Ni", "4h", 0, 0.1673, 0.5], ["Co", "2d", 0, 0.5, 0.5], ["O", "4i", 0.2182, 0, 0.6726], ["O", "8j", 0.2282, 0.3321, 0.6729]], "relaxed_in": "r²SCAN+U (U = 2.4 eV on Ni and 2.3 eV on Co)", "starting_structure": "a calculated one, made by putting other elements into a structure from the Materials Project or the Crystallography Open Database and relaxing it with the learned potential PET-OMat"}, "ground_state": {"method": "r²SCAN+U", "program": "our DFT code", "energy_above_hull_meV_per_atom": 0, "magnetic_order": "none"}, "notes_on_the_results": {"notes": ["The basins leave out 2% of the cell, where the density is under 0.001 electrons per bohr³."]}, "run_times": {"this_property": ["Our DFT code, r²SCAN+U single point with Bader charges (10 atoms, 360 k-points): 75 s on 4 vCPUs (Intel Xeon)."]}}